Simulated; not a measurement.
{"formula": "Lu2Ti2O5Se2", "space_group": "I4/mmm", "property": "electric field gradients and quadrupole couplings", "method": {"name": "r²SCAN", "program": "dft", "known_error": "In our tests on 74 crystals, 83 quadrupole couplings of various elements lay typically 10% from the measured ones, and within 25% four times in five, though small ones can be far off."}, "notes": ["The gradients are for atoms at rest. Vzz is the tensor's principal value of largest size. A coupling is the size of eQVzz/h, for the isotope's tabulated quadrupole moment Q (Stone, IAEA, INDC(NDS)-0833, 2021). A site's number counts its element's sites in the structure's order.", "Spin–orbit coupling is left out, which can move the gradients at and beside Lu. In our tests it moved some heavy elements' by next to nothing, and Bi's in Bi₂Se₃ by over half."], "caution": "The crystal's structure or ground state is in some doubt; see the notes after the results.", "values": {"sites": {"Lu": {"Vzz_1e21_V_per_m2": 11.9, "asymmetry": 0.0, "isotope": "175Lu", "quadrupole_coupling_size_MHz": 1005, "highest_NQR_line_MHz": 215}, "Ti": {"Vzz_1e21_V_per_m2": 2.71, "asymmetry": 0.0, "Vzz_axis": "along c (towards a neighbouring O)", "isotope": "49Ti", "quadrupole_coupling_size_MHz": 16.2, "highest_NQR_line_MHz": 3.47}, "O1": {"Vzz_1e21_V_per_m2": 1.75, "asymmetry": 0.0, "isotope": "17O", "quadrupole_coupling_size_MHz": 1.08, "highest_NQR_line_MHz": 0.325}, "O2": {"Vzz_1e21_V_per_m2": 2.7, "asymmetry": 0.02, "isotope": "17O", "quadrupole_coupling_size_MHz": 1.67, "highest_NQR_line_MHz": 0.501}, "Se": {"Vzz_1e21_V_per_m2": 1.88, "asymmetry": 0.0}}}, "structure": {"cell": {"a": 3.754, "c": 24.126}, "sites": [["Lu", "4e", 0, 0, 0.3443], ["Ti", "4e", 0, 0, 0.0747], ["O", "2a", 0, 0, 0], ["O", "8g", 0, 0.5, 0.0946], ["Se", "4e", 0, 0, 0.2006]], "relaxed_in": "r²SCAN", "starting_structure": "a calculated one from the Alexandria database"}, "ground_state": {"method": "r²SCAN", "program": "dft", "energy_above_hull_meV_per_atom": 15, "magnetic_order": "none"}, "notes_on_the_results": {"notes": ["The remaining notes are on the crystal's structure and ground state.", "In r²SCAN, a gap as narrow as this crystal's is often half the real one, or less."]}, "run_times": {"this_property": ["r²SCAN single point with electric field gradients (11 atoms, 256 k-points): 24 s on 4 vCPUs (Intel Xeon)."]}}